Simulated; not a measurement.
{"formula": "CuN3", "space_group": "I4_1/amd", "property": "an insulator's onset of absorption, refractive index and limiting solar efficiency", "method": {"name": "an absorption spectrum, starting from the crystal as relaxed in r²SCAN", "program": "dft", "settings": {"gap": "own", "wavelength": 589, "thickness": 500}, "run_in": "r²SCAN", "by_quantity": ["optical gap: r²SCAN with independent particles and r²SCAN's gap, where absorption reaches 1 per μm", "birefringence: r²SCAN with independent particles and r²SCAN's gap, at long wavelengths; in size", "electronic permittivity: r²SCAN with independent particles and r²SCAN's gap; a mean over directions", "refractive index: r²SCAN with independent particles and r²SCAN's gap, at long wavelengths; a mean over directions"], "in_general": "Direct transitions are summed as independent particles, usually on r²SCAN's bands, and all are moved by one shift, to the chosen method's least direct gap. Excitons, local fields, phonons and spin–orbit coupling are left out. Abbe numbers are typically a quarter too high, and absorption near the edge is often only half the measured. The DFT code gives the shifted dielectric function and the gap's transitions, from few k-points, since it interpolates by k·p theory. Our own scripts work out the absorption, indices, Kane energy and a film's limiting efficiency under NREL's ASTM G173 spectrum."}, "notes": ["Local fields would lower the index and the absorption most for light polarised perpendicular to its chains."], "structure": {"origin_choice": 2, "cell": {"a": 8.355, "c": 5.779}, "sites": [["Cu", "8c", 0, 0, 0], ["N", "8d", 0, 0, 0.5], ["N", "16h", 0, 0.0562, 0.6864]], "relaxed_in": "r²SCAN", "starting_structure": "a measured one from the Crystallography Open Database"}, "values": {"photon_energy_at_which_absorption_reaches_1_per_μm_in_eV": 1.54, "height_of_the_onset_of_absorption_above_the_band_gap_in_eV": 0.17, "Kane_energy_of_the_transition_across_the_least_direct_gap_in_eV": 0.82, "spread_of_the_onset_of_absorption_between_polarisations_in_eV": 0.4, "absorption_coefficient_at_589_nm_in_per_μm": 6.25, "limiting_solar_efficiency_of_a_film_500_nm_thick_in_%": 27.7, "refractive_index_at_589_nm": 3.09, "refractive_index_at_589_nm_if_that_lies_below_the_direct_gap": null, "long-wave_refractive_index_by_independent_particles": 2.54, "electronic_permittivity_by_independent_particles": 6.47, "birefringence_at_589_nm": 1.934, "birefringence_at_589_nm_if_that_lies_below_the_direct_gap": null, "long-wave_birefringence_by_independent_particles": 1.241, "Abbe_number": null}, "notes_on_the_results": {"notes": ["Optical spectrum by independent particles, in the DFT code with r²SCAN, without excitons, local fields, phonons or spin–orbit coupling. The least direct gap is the same as in r²SCAN, 1.38 eV. That is also its band gap.", "The transition across r²SCAN's least direct gap, at Γ, is weak: its Kane energy 2|p|²/m is 0.82 eV, as a mean over polarisations (1.2 across c and 0.00 along c). That is summed over the 2 transitions within about 0.03 eV of the lowest. The first one at that point whose mean Kane energy is 1 eV or more lies 0.48 eV higher.", "Averaged over polarisations, absorption reaches 1 per μm (10⁴ cm⁻¹) at 1.54 eV, which is 0.17 eV above the band gap of 1.38 eV, and 10 per μm at 2.23 eV. At 589 nm (2.10 eV) it is 6.3 per μm.", "Some polarisation reaches 1 per μm at 1.43 eV, and at 1.83 eV all of them do, a spread of 0.40 eV. By axis, it is first reached at 1.43 eV across c and 1.83 eV along c.", "Up to 8 eV, the mean ε₂ has peaks of 8.6 at 3.3 eV, 8.3 at 4.2 eV and 4.8 at 5.9 eV.", "With the ions held, the mean permittivity is 6.47 in the static limit, for a long-wave index of 2.54 and a birefringence of 1.241. At 589 nm the mean refractive index is 3.09 (2.31 across c and 4.24 along c), with a birefringence of 1.934. That photon's energy lies above the direct gap, so the index there is the real part of a complex one, and can change fast with the wavelength. The mean index rises by 0.0322 from 656 to 486 nm, for an Abbe number of 65.2, which doesn't count, since the crystal absorbs at or near those wavelengths.", "Sunlight (AM1.5G) offers 33.8 mA/cm² above the band gap of 1.38 eV, of which a film 500 nm thick on a mirror, with no reflection at its front, absorbs 28.0. With only the radiative loss of a perfect absorber with that gap, the film's efficiency would be 27.7%."]}, "run_times": {"this_calculation": ["r²SCAN single point with independent-particle optics, 2 runs (16 atoms, 96 k-points): 10 s (1 k-point for the optics, 21 empty bands) and 1.8 min (46 empty bands) on 4 vCPUs (AMD EPYC)."]}}